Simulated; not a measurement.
{"formula": "C8H12N6O4", "space_group": "P2_1/c", "property": "relaxed structure and formation energy", "method": {"name": "r²SCAN+rVV10", "program": "dft", "known_error": "On molecular and organic crystals with hydrogen in our tests, none with a Hubbard U, it put 14 formation energies 0.1 eV per atom below their measured enthalpies, and made volumes 5% too small, on average. Its competing phases and elements may have used any of our builds. Put on one zero, their energies agreed within 0.13 meV per atom in nine of ten, but about one magnetic run in fifty ended in another state."}, "notes": ["The hull is built from a list of measured and predicted phases of these elements, in the same method. Most of those were relaxed by a learned potential and then loosely by DFT, which in a few left the potential's cell as it was.", "The formation energy leaves out zero-point energy, which matters with so much hydrogen, and in our tests those of compounds rich in N–H bonds lay 0.06 to 0.19 eV per atom below their measured enthalpies.", "The cohesive energy is relative to free atoms, and not to free molecules.", "An organic compound can lie far above the hull and still keep, since its bonds change only over high barriers.", "The groups are judged by their atoms' distances, and leave out bonds to metals.", "A label such as C1 counts that element's sites, in the structure's order.", "The formation energy is relative to graphite, H₂ molecules, O₂ molecules and N₂ molecules.", "Our list of phases has no other structure of this formula, so none was compared.", "In a crystal of molecules, the gap in r²SCAN+rVV10 was typically 35 to 45% narrower than by G₀W₀ in our tests."], "values": {"formation_energy_eV_per_atom": -0.347, "energy_above_hull_meV_per_atom": 192, "cohesive_energy_eV_per_atom": 4.68, "band_gap_eV": 5.34, "gap_is_direct": true, "least_direct_gap_eV": 5.34, "density_g_per_cm3": 1.53, "volume_Å3_per_atom": 9.25, "magnetic_order": "none", "covalent_groups_of_non_metals_per_formula_unit": {"C2H3N3": 2, "C4H6O4": 1}, "dimensions_of_bonding": 0, "is_polar": false, "nearest_neighbours_Å": {"H–N": 1.02, "H–O": 1.05, "C–H": 1.08, "C–O": 1.22, "C–N": 1.32}, "neighbours": {"C1 and C3": "1 H at 1.08 Å and 2 N at 1.32 to 1.36 Å (N–C–N 109 to 113°)", "C2": "2 H at 1.09 and 1.10 Å (105° apart) and 2 C at 1.50 and 1.51 Å (C–C–C 113°)", "C4": "2 O at 1.22 and 1.31 Å (123° apart) and 1 C at 1.50 Å", "H1, H3, H4 and H6": "1 C at 1.08 to 1.10 Å", "H2": "1 N at 1.02 Å, facing 1 O at 1.76 Å (N–H···O 159°)", "H5": "1 O at 1.05 Å, facing 1 N at 1.53 Å (O–H···N 175°)", "O1": "1 C at 1.22 Å", "O2": "1 H at 1.05 Å and 1 C at 1.31 Å", "N1": "2 C at 1.33 and 1.36 Å (104° apart)", "N2": "1 H at 1.02 Å, 1 C at 1.33 Å and 1 N at 1.35 Å (C–N–N 111°)", "N3": "1 C at 1.32 Å and 1 N at 1.35 Å (C–N–N 103°)"}, "lowest_mixture_of_other_formulas": [{"formula": "NH4CH2O2N", "space_group": "Ibam", "share_of_atoms": 0.733, "formation_energy_eV_per_atom": -0.731, "structure_is_from": "the Materials Project"}, {"formula": "C", "share_of_atoms": 0.2}, {"formula": "N2", "space_group": "P4_2/mnm", "share_of_atoms": 0.067, "formation_energy_eV_per_atom": -0.047, "structure_is_from": "the Materials Project"}], "energy_above_that_mixture_meV_per_atom": 192}, "structure": {"cell": {"a": 5.177, "b": 17.932, "c": 6.366, "beta": 110.11}, "sites": [["C", "4e", 0.1173, 0.2103, 0.1494], ["C", "4e", 0.1312, 0.0095, 0.5947], ["C", "4e", 0.2099, 0.6366, 0.5167], ["C", "4e", 0.3496, 0.5494, 0.1346], ["H", "4e", 0.0921, 0.0174, 0.7518], ["H", "4e", 0.1494, 0.6949, 0.9434], ["H", "4e", 0.2176, 0.0625, 0.5645], ["H", "4e", 0.3141, 0.2349, 0.2437], ["H", "4e", 0.2764, 0.0756, 0.1752], ["H", "4e", 0.3211, 0.5861, 0.5833], ["O", "4e", 0.3154, 0.6091, 0.0351], ["O", "4e", 0.4162, 0.0307, 0.2116], ["N", "4e", 0.0636, 0.1383, 0.1037], ["N", "4e", 0.1145, 0.7488, 0.4392], ["N", "4e", 0.3264, 0.7029, 0.5462]], "relaxed_in": "r²SCAN+rVV10", "before_relaxation": {"source": "a measured one from the Crystallography Open Database", "space_group": "P2_1/c", "cell": {"a": 5.269, "b": 18.18, "c": 6.554, "beta": 111.89}, "sites": [["C", "4e", 0.109, 0.2099, 0.1417], ["C", "4e", 0.1322, 0.0094, 0.5939], ["C", "4e", 0.2123, 0.6363, 0.523], ["C", "4e", 0.3466, 0.55, 0.1359], ["H", "4e", 0.106, 0.0177, 0.7353], ["H", "4e", 0.155, 0.706, 0.9566], ["H", "4e", 0.21, 0.054, 0.5665], ["H", "4e", 0.277, 0.2306, 0.2235], ["H", "4e", 0.288, 0.0722, 0.173], ["H", "4e", 0.3098, 0.5931, 0.5873], ["O", "4e", 0.3072, 0.609, 0.0399], ["O", "4e", 0.4169, 0.0318, 0.2114], ["N", "4e", 0.0613, 0.1385, 0.0994], ["N", "4e", 0.1219, 0.7474, 0.4492], ["N", "4e", 0.3335, 0.701, 0.5575]]}}, "measured": ["Measured at 12 K: a = 5.269 Å, b = 18.180 Å, c = 6.554 Å and β = 111.89° (Pogorzelec-Glaser et al., CrystEngComm, 2011; COD 7205837). The relaxed volume is 4.7% smaller. In the measured cell, the relaxed fractional coordinates put every atom but H within 0.08 Å of its measured place, and every H within 0.22 Å. A measured place of H is often rough, above all where it was found with X-rays, which hardly see H and put it too near the atom that it is bonded to."], "notes_on_the_results": {"notes": ["DFT reaches this structure both by itself and after a learned potential has taken the relaxation's first steps. No distortion of lower symmetry was looked for, except any that an order of spins or orbitals brings, so the crystal may be unstable against one.", "The strongest bonds, judged by their lengths, form separate C₄H₆O₄ and C₂H₃N₃ groups, and the shortest contact between those is H–N at 1.53 Å. Between atoms other than H it is O–N at 2.58 Å.", "No moments survive from a start with parallel spins.", "The band gap is direct, at the zone-boundary point k = (0.5, 0, 0). Here k is in the reciprocal axes of the conventional cell."]}, "run_times": {"relaxation_and_ground_state": ["The learned potential PET-MAD, first guess at the structure, which DFT may not use (60 atoms): 28 s on 4 vCPUs (AMD EPYC).", "r²SCAN+rVV10 single point, 2 runs (60 atoms, 20 k-points, spin-polarised): 15 to 17 s each on 16 vCPUs (Intel Xeon).", "r²SCAN+rVV10 relaxation, 5 runs (60 atoms): from 17 s (20 k-points, 2 steps) to 61 s (20 k-points, 15 steps) on 16 vCPUs (Intel Xeon), summing to 2.7 min.", "r²SCAN+rVV10 single point with band energies, 2 runs (60 atoms, 20 k-points): 20 s (bands at 21 k-points) and 31 s (bands at 53 k-points) on 16 vCPUs (Intel Xeon).", "Together these used 67 vCPU-minutes."]}}